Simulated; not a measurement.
{"formula": "Cs4BaNp3O12", "space_group": "Im-3m", "property": "magnetic ground state among collinear orders", "method": {"name": "r²SCAN+U (U = 1 eV on Np)", "program": "dft", "known_error": "Our tests don't give its error for the magnetic order of a compound of Np or Pu, and it can choose the wrong order, or give one to a crystal that really has none."}, "notes": ["The moments are spins alone, and a site's is that within a sphere whose radius is about 0.4 of its atom's shortest bond.", "A label such as O2 counts that element's sites, in the structure's order.", "The values with spin–orbit coupling rest on a further run, with no atom moved and the spins started along c. All the others leave it out. A small change in an actinide's spin doesn't show that the coupling matters little.", "The moments on neptunium are the spins alone, without the orbital moment, which opposes the spin and is usually as large or larger. The real moments on neptunium, and their order, may be quite different, or they may vanish.", "With spin–orbit coupling a gap in r²SCAN+U is usually too narrow, so it needn't be nearer the real one than the gap without."], "caution": "Some of these results are doubtful; see the notes after them.", "structure": {"cell": {"a": 8.953}, "sites": [["Cs", "8c", 0.25, 0.25, 0.25], ["Ba", "2a", 0, 0, 0], ["Np", "6b", 0, 0.5, 0.5], ["O", "12d", 0.25, 0, 0.5], ["O", "12e", 0.2896, 0, 0]], "relaxed_in": "r²SCAN+U (U = 1 eV on Np)", "starting_structure": "a calculated one from the Alexandria database"}, "values": {"magnetic_order": "antiferromagnetic", "kind_of_order_is_decided_in_this_method": true, "net_moment_μB_per_formula_unit": 0.0, "site_moments_μB": {"Np": [0.96, -0.96], "O2": [0.05, -0.05]}, "with_spin_orbit": {"sizes_of_spin_moments_μB": {"Np": 0.89}}, "without_it_on_the_same_k_points": {"sizes_of_spin_moments_μB": {"Np": 0.96}}, "list_of_orders": [{"order": "the ground state's order (spins opposed in all of the Np–Np pairs at 4.48 Å)", "energy_meV_per_magnetic_atom": -13.3}, {"order": "spins opposed in 2/3 of the Np–Np pairs at 4.48 Å", "energy_meV_per_magnetic_atom": -8.6}, {"order": "spins opposed in 1/3 of the Np–Np pairs at 4.48 Å", "energy_meV_per_magnetic_atom": -4.6}, {"order": "parallel spins", "energy_meV_per_magnetic_atom": 0}]}, "ground_state": {"method": "r²SCAN+U", "program": "dft", "energy_above_hull_meV_per_atom": 49}, "notes_on_the_results": {"notes": ["By their coarse meshes of k-points, the list's energies can be several meV off.", "Spins are opposed in all of the Np–Np pairs at 4.48 Å and in none at 6.33 Å. The spins form alternating (111) layers, 2.6 Å apart. The pairs that O bridges at over 140° are Np–O–Np at 4.48 Å (180°), all opposed.", "This is the lowest state found from five collinear starts. The list's distances and energies, per Np, are from rougher runs with fewer k-points, on the structure relaxed from parallel spins. With the full k-points, and relaxed only where that promised a gain, this state lies 13.0 meV per Np below parallel spins. Relaxing this order promised next to no gain, so its structure is the one to which the parallel start relaxed. The list leaves out the state without moments, which lies at +907.", "The electrons with a U may settle in several states, and this is the lowest that a search found in this cell.", "The ground state's band edges weren't searched for again with spin–orbit coupling, so its gap with that may be too wide."]}}